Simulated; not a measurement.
{"formula": "PbSe", "space_group": "Fm-3m", "property": "relaxed structure and ground state", "method": {"name": "revPBE", "program": "dft", "in_general": "The crystal is relaxed with density functional theory in a plane-wave PAW code, using revPBE, a GGA functional, with spin. DFT starts from a learned potential's guess (PET-MAD or PET-OMat) where that lies near the starting structure, and from the starting structure too where the guess goes far. A few collinear magnetic orders are tried wherever a moment survives, and the relaxation keeps the starting symmetry unless such an order lowers it. All this is at 0 K, for perfectly ordered crystals, without zero-point energy, spin–orbit coupling, a Hubbard U or long-range dispersion forces.", "caveats": ["Spin–orbit coupling, which is left out, may narrow or close this gap. In our tests on 186 insulators with lead, pooled over methods from PBE and r²SCAN to hybrids and G₀W₀, it took 0.3 eV off the gap in the median, and up to 1.4."]}, "structure": {"cell": {"a": 6.274}, "sites": [["Pb", "4a", 0, 0, 0], ["Se", "4b", 0.5, 0.5, 0.5]], "relaxed_in": "revPBE", "starting_structure": "a measured one from the Crystallography Open Database", "before_relaxation": {"space_group": "Fm-3m", "cell": {"a": 6.121}, "sites": [["Pb", "4a", 0, 0, 0], ["Se", "4b", 0.5, 0.5, 0.5]]}}, "values": {"volume_Å3_per_atom": 30.87, "density_g_per_cm3": 7.7, "formation_energy_eV_per_atom": -0.537, "band_gap_eV": 0.57, "least_direct_gap_eV": 0.57, "magnetic_order": "none"}, "measured": ["Measured at 298 K: a = 6.121 Å (Noda et al., Acta Crystallographica C, 1987; COD 9011360). The relaxed volume is 7.7% larger."], "notes_on_the_results": {"notes": ["Relaxed PbSe: space group Fm-3m, 2 atoms in the primitive cell, 30.87 Å³ per atom, 7.70 g/cm³", "Neighbours: Pb has 6 Se at 3.14 Å [PbSe₆ octahedron]. Se has 6 Pb at 3.14 Å.", "Formation energy: −0.537 eV per atom, from fcc Pb (space group Fm-3m) and trigonal Se (space group P3_121).", "Magnetism: no moments survive from a start with parallel spins.", "Band gap (revPBE): 0.57 eV, direct, at L. Spin–orbit coupling, which is left out, may narrow or close this gap. In our tests on 186 insulators with lead, pooled over methods from PBE and r²SCAN to hybrids and G₀W₀, it took 0.3 eV off the gap in the median, and up to 1.4."]}, "run_times": {"this_calculation": ["revPBE single point (2 atoms, 6×6×6 k-mesh, spin-polarised): 2 s on 4 vCPUs (Intel Xeon).", "revPBE relaxation, 3 runs (2 atoms): from 2 s (7×7×7 k-mesh, 2 steps) to 3 s (9×9×9 k-mesh, 4 steps) on 4 vCPUs (Intel Xeon), summing to 8 s.", "revPBE single point with band energies, 2 runs (2 atoms, 7×7×7 k-mesh): 1 s (bands at 73 k-points) and 1 s (bands at 3 k-points) on 4 vCPUs (Intel Xeon).", "Together these used 48 vCPU-seconds."]}}